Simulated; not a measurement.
{"formula": "Y3IrAg2", "space_group": "Cmmm", "property": "Mössbauer parameters", "of": {"nucleus": "193Ir"}, "method": {"name": "r²SCAN", "program": "dft", "known_error": "In our tests its isomer shifts missed 7 measured ones by 0.12 mm/s on average, of a range of 2.5, but none was in an alloy."}, "notes": ["The parameters are for atoms at rest. They are calculated with harder PAW data than usual. Velocities are for the γ ray of 73 keV.", "The isomer shift is against Ir metal, from the density at the nucleus by a straight line that is fitted to the measured shifts of 7 sites. So few sites make the known error itself unsure, and five of them are complex ions, which we calculated in salts of our own choice. We have compared this nucleus's splitting with measurement in only one oxide, where they agreed.", "Spin–orbit coupling is left out, which can move the gradients at and beside Ir. In our tests it moved some heavy elements' by next to nothing, and Bi's in Bi₂Se₃ by over half."], "caution": "Some of these results are doubtful; see the notes after them.", "values": {"sites": {"Ir": {"isomer_shift_mm_per_s": 1.86, "quadrupole_splitting_mm_per_s": null}}}, "structure": {"cell": {"a": 4.998, "b": 14.931, "c": 7.213}, "sites": [["Y", "4k", 0, 0, 0.237], ["Y", "8n", 0, 0.3283, 0.2322], ["Ir", "4i", 0, 0.1632, 0], ["Ag", "2b", 0.5, 0, 0], ["Ag", "2c", 0.5, 0, 0.5], ["Ag", "4j", 0, 0.1668, 0.5]], "relaxed_in": "r²SCAN", "starting_structure": "a guess, made by putting other elements into another crystal's structure, and relaxing or resizing it with learned potentials"}, "ground_state": {"method": "r²SCAN", "program": "dft", "energy_above_hull_meV_per_atom": 10, "magnetic_order": "none"}, "notes_on_the_results": {"notes": ["At Ir the quadrupole splitting comes out as 0.29 mm/s in size. That isn't given as a value, since a coarser mesh of k-points changes it by 0.11 mm/s."]}, "run_times": {"this_property": ["r²SCAN single point with electric field gradients (12 atoms, 648 k-points, 800 eV cutoff): 73 s on 16 vCPUs (AMD EPYC).", "r²SCAN single point with electric field gradients (12 atoms, 320 k-points, 800 eV cutoff): 1.8 min on 4 vCPUs (AMD EPYC).", "Together these used 27 vCPU-minutes."]}}